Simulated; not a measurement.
{"formula": "MnCo5Ga4", "space_group": "P4/mmm", "property": "optical response and colour of a metal", "method": {"name": "r²SCAN", "program": "dft", "known_error": "In our tests on 21 metals, its reflectance near 633 nm missed the measured one by 4 percentage points in the median, but by 19 to 28 in copper, TiN and AuAl₂, and in an earlier test by 38 in VN."}, "notes": ["The spectrum is that of independent particles, without local fields or spin–orbit coupling. The free electrons' damping isn't calculated, but taken as 0.1 eV. The transitions between bands are smeared by 0.1 eV, and their lifetimes, which would smooth peaks and dips, are left out.", "A reflectance is a flat surface's at normal incidence, and the colour is that of its mirror reflection in daylight. They and ε are means over polarisations. The film is free-standing and has that mean ε, and the sunlight is AM1.5G. The sphere is far smaller than the wavelength, and a value for a range is a mean over photon energy.", "These are the figures of the magnetic order that is given, and can change much with that order. The plasma energy and colour can be far off if the moments are false.", "The lowest plasmon is taken as the first energy at which ε₁ rises through zero with an ε₂ under 2, or under 5 if that zero is sharp. The strongest peak of energy loss can lie far higher. Over 8 eV ε₁ often grazes zero, so the plasmon can be many eV wide, and another zero could have counted. Its energy hasn't been tested against measurement.", "The remaining notes are on the crystal's structure and ground state.", "r²SCAN puts the magnetic metals Cr, Fe and Co too low in energy beside many of their compounds, so one that has been made can seem unstable, most of all where that element is among its competing phases.", "r²SCAN can give a metal moments that are too large, or that the real one lacks, and can choose the wrong order."], "structure": {"cell": {"a": 2.887, "c": 14.03}, "sites": [["Mn", "1a", 0, 0, 0], ["Co", "1d", 0.5, 0.5, 0.5], ["Co", "2h", 0.5, 0.5, 0.1017], ["Co", "2h", 0.5, 0.5, 0.3012], ["Ga", "2g", 0, 0, 0.1981], ["Ga", "2g", 0, 0, 0.4]], "relaxed_in": "r²SCAN", "starting_structure": "a calculated one from the Alexandria database"}, "values": {"unscreened_plasma_energy_of_free_electrons_eV": 3.96, "least_unscreened_plasma_energy_over_polarisations_eV": 2.38, "polarisation_of_plasmon_and_onset": "across c", "lowest_plasmon_eV": 18.31, "interband_onset_eV": null, "reflectance_percent": {"450 nm": 44, "550 nm": 46, "633 nm": 47, "650 nm": 48}, "permittivity_at_633_nm": {"ε1": 3.3, "ε2": 16}, "interband_ε2": {"0.5 eV": 35, "0.75 eV": 27, "1 eV": 23, "1.25 eV": 23, "1.5 eV": 20, "2 eV": 16, "3 eV": 14, "5 eV": 10}, "colour_CIELAB": {"L*": 73, "a*": 2, "b*": 2, "C*": 3}, "sunlight_absorbed_by_an_opaque_piece_percent": 48, "daylight_through_a_10_nm_film_percent": 30, "width_of_hyperbolic_range_eV": 0.0, "absorption_of_a_small_sphere_in_water_um2_per_um3": {"400 to 700 nm": 15, "700 to 1350 nm": 6.4}, "mean_interband_ε2_from_800_to_2500_nm": 25}, "ground_state": {"method": "r²SCAN", "program": "dft", "energy_above_hull_meV_per_atom": 12, "magnetic_order": "ferrimagnetic"}, "notes_on_the_results": {"notes": ["The free electrons' plasma energy is 3.96 eV (4.6 across c and 2.4 along c). The plasmon is given for light polarised across c, where the crystal conducts best. That polarisation's ε₁ first rises through zero at 1.52 eV, but with an ε₂ of 16 that is too damped to count as a plasmon. The lowest zero that is sharp, or has little loss, is the plasmon at 18.31 eV.", "Up to 8 eV, the mean ε₂ of the transitions between bands has a local peak of 13 at 6.3 eV. For light polarised across c, the ε₂ of the transitions between bands is already over 1 at 0.3 eV, the lowest energy that is looked at, so no onset is given. A clear window, in which it stays under 1 just above the plasmon, is looked for only where the plasmon lies under 5 eV.", "At 633 nm, depending on the polarisation, it reflects 46% across c and 50% along c, a contrast of 4 points.", "The absorption of a small sphere of it in water has no strong, clear peak between 0.5 and 5 eV, but rises to 34 μm² per μm³ by 5 eV. The sphere's plasmon needs ε₁ near −3.5 and a small ε₂.", "From 0.40 eV to 1.52 eV, ε₁ is negative for one polarisation and positive for another, and that is the widest of several such stretches. But to count as hyperbolic it has to be larger in size than ε₂ in both, and no such range is 0.05 eV wide. Within that stretch it comes nearest at 0.76 eV, where ε is −20 + 29i across c and 13 + 34i along c."]}, "run_times": {"this_property": ["r²SCAN single point with independent-particle optics (10 atoms, 864 k-points, 69 empty bands, spin-polarised): 25 min on 16 vCPUs (AMD EPYC)."]}}